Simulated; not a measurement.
{"formula": "CuAlSeS", "space_group": "I2_12_12_1", "property": "vacancy", "of": {"defect": "Cu vacancy", "charge": 0}, "method": {"name": "r²SCAN supercell, relaxed in a fixed cell", "program": "dft", "known_error": "In 25 pure metals the vacancy's energy was 0.3 eV from the measured one on average and up to 1.1 eV off, and five vacancies other than O's in compounds with a gap were 0.2 to 1.1 eV too low; no alloy or metallic compound was checked, and of magnetic compounds only two oxides, whose O vacancies were 0.3 and 0.9 eV too high."}, "notes": ["It is in a supercell of 64 atoms that repeats every 10.9 Å.", "In the compound the chemical potential of Cu is at most its element's, and wherever it is lower, the vacancy costs less by as much.", "This functional tends to spread holes that may really be localised, with a distortion and a deep level, and no starting structure was made to localise a single one.", "Only the neutral defect was calculated, though in a crystal with a gap a charged one may cost less.", "The remaining notes are on the crystal's structure and ground state.", "r²SCAN puts Cu's and Ag's filled d levels too high, so such a compound's gap is typically 0.6 to 1.1 eV too narrow, and can close."], "caution": "Some of these results are doubtful; see the notes after them.", "values": {"formation_energy_with_its_atom_put_in_its_element_eV": 0.46, "the_same_with_no_atom_moved_eV": 0.62, "element_as": "fcc Cu (space group Fm-3m)", "change_of_net_moment_muB": null}, "structure": {"cell": {"a": 5.447, "b": 5.436, "c": 10.765}, "sites": [["Cu", "4c", 0, 0.25, 0.1395], ["Al", "4c", 0, 0.25, 0.6297], ["Se", "4b", 0.25, 0.4978, 0], ["S", "4a", 0.2614, 0, 0.25]], "relaxed_in": "r²SCAN", "starting_structure": "a calculated one from the Materials Project"}, "ground_state": {"method": "r²SCAN", "program": "dft", "energy_above_hull_meV_per_atom": 9, "magnetic_order": "none"}, "notes_on_the_results": {"notes": ["Relaxing moves the nearest atoms: 2 S by 0.01 Å outwards; 2 Se by 0.12 Å inwards.", "It has no moment in this cell, where both spins share an odd number of electrons equally, though a lone vacancy would have at least one unpaired. The crystal's gap in r²SCAN is 1.82 eV, and the vacancy leaves 1.0 holes in the valence band or near it. Electrons or holes crowd the band of so small a cell, and an estimate of that, 0.15 eV, has been taken off the energy. Even so, the vacancy's energy can lie 0.5 eV from a lone one's.", "A learned potential (PET-OMat) gave DFT its first guess, and found no other low minimum by pushing the atoms around this vacancy."]}, "run_times": {"this_property": ["The learned potential PET-OMat, relaxations of a supercell with a vacancy (63 atoms, 1 defect position): 28 s on 16 vCPUs (AMD EPYC).", "r²SCAN relaxation in a fixed cell, 2 runs (4 k-points, 4 steps): 21 s (64 atoms) and 23 s (63 atoms) on 16 vCPUs (AMD EPYC).", "r²SCAN single point, 3 runs (63 atoms): from 22 s (4 k-points, spin-polarised) to 44 s (3×3×3 k-mesh) on 16 vCPUs (AMD EPYC), summing to 94 s.", "r²SCAN single point (63 atoms, 4 k-points): 38 s on 4 vCPUs (AMD EPYC).", "r²SCAN single point, 2 runs (8 atoms): 8 s (32 k-points) and 34 s (216 k-points) on 4 vCPUs (AMD EPYC).", "Together these used 50 vCPU-minutes.", "Its runs, timed or not, include those on the perfect crystal, but not any shared ones behind its element's energy."]}}